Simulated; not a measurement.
{"formula": "CaCu4Ga6", "space_group": "P-6m2", "property": "orbital make-up of the electronic states", "method": {"name": "r²SCAN, with Löwdin's projections of the states", "program": "our DFT code", "known_error": "In our tests on 61 crystals, our DFT code and VASP agreed within 0.05 eV on a centre and 1 point on a share nine times in ten, but another choice of orbitals often changes a share by 10 to 60% of itself, and typically moves a centre by 0.1 eV, or by 0.3 for an early metal's d and 0.7 for a metal's p."}, "notes": ["Our DFT code projects the states on free atoms' orbitals, made orthogonal by Löwdin's method, and our own script averages over energy, so counts and shares are approximate.", "A shell's centre is the mean energy of the middle 80% of its filled states, over all its element's atoms, and its marks are the means around their 10% and 90% points. Its count includes its share of the bonds, so a formally empty shell has one too.", "Energies are from the Fermi level, and states are counted down to −12 eV, or −17 for Ga 4s and Ga 4p. A shell may have gaps between its marks, so its centre is a mean and needn't be a level. Weight in a distant band can pull a mark far out, and the centre too.", "Densities of states are of both spins, and are converged to about 5%, except beside narrow peaks and in dips. Those at the Fermi level are averaged over about 0.1 eV, so beside a steep edge they take in its tail.", "The rest of the states lies in shells that aren't named, such as most elements' outer s, or in no orbital, as between the atoms. Most metals' empty p shells aren't projected on, so their neighbours' counts and shares take in part of that weight.", "The empty d shell of Ca is projected on for the shares, and not for the counts.", "The d shell of Ca is wide enough to take in part of the neighbours' states, so its weight at the Fermi level can be too high."], "structure": {"cell": {"a": 7.067, "c": 4.003}, "sites": [["Ca", "1a", 0, 0, 0], ["Cu", "1c", "1/3", "2/3", 0], ["Cu", "3k", 0.7896, 0.2104, 0.5], ["Ga", "3j", 0.5352, 0.4648, 0], ["Ga", "3k", 0.1989, 0.8011, 0.5]], "relaxed_in": "r²SCAN", "starting_structure": "a calculated one from the Alexandria database"}, "values": {"filled_shells": {"Cu 3d": {"electrons_per_atom": 9.7, "centre_eV": -3.82, "lower_mark_eV": -4.8, "upper_mark_eV": -2.8}, "Ga 4s": {"electrons_per_atom": 1.2, "centre_eV": -6.39, "lower_mark_eV": -10.3, "upper_mark_eV": -1.5}, "Ga 4p": {"electrons_per_atom": 2.3, "centre_eV": -3.99, "lower_mark_eV": -8.7, "upper_mark_eV": -0.8}}, "states_at_the_fermi_level_per_eV_per_atom": 0.3, "mean_states_per_eV_per_atom_in_ranges_from_the_fermi_level": {"−1.5 to 0 eV": 0.29, "−0.3 to 0 eV": 0.28, "0 to 0.3 eV": 0.28, "0 to 1.5 eV": 0.27}, "shares_at_the_fermi_level_percent": {"Ga 4p": 53, "Ga 4s": 16, "Cu 3d": 10, "Ca 3d": 8, "the rest": 13}, "states_at_the_fermi_level_per_eV_per_atom_of_its_element": {"Ca 3d": 0.27, "Cu 3d": 0.081, "Ga 4s": 0.089, "Ga 4p": 0.29}}, "ground_state": {"method": "r²SCAN", "program": "our DFT code", "energy_above_hull_meV_per_atom": 48, "magnetic_order": "none"}, "notes_on_the_results": {"notes": ["Within 1.5 eV of the Fermi level the density of states, per eV and atom and averaged over about 0.1 eV, is highest (0.39) at the lower end of that range. Within 1.5 eV of the Fermi level it is lowest (0.23) at +1.05 eV."]}, "run_times": {"this_property": ["Our DFT code, r²SCAN single point with density of states, 2 runs (11 atoms, 324 k-points, 1,936-point k-mesh for the density of states): 29 to 32 s each on 16 vCPUs (AMD EPYC).", "Of these, the runs added for the analysis of the shells (methods run: r²SCAN) used 7.7 vCPU-minutes.", "Of these, the runs added for the analysis of the Fermi level (methods run: r²SCAN) used 8.5 vCPU-minutes.", "A calculation may also rest on runs that weren't added for it."]}}